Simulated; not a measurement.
{"formula": "Na4Ac3SbS8", "space_group": "R-3m", "property": "Bader charges", "method": {"name": "r²SCAN+rVV10, with Bader's analysis of the density", "program": "our DFT code", "known_error": "In our tests on over 100 crystals, our DFT code's and VASP's mean charges of an element differed by 0.01 e in the median, and by about 0.3 e at most, in perchlorates, where our DFT code's match a calculation with all the electrons."}, "notes": ["Sites are numbered by element in the order of the structure's list, and are given only where an element's atoms differ by 0.05 e or more.", "A Bader charge is not an oxidation state: in a salt it's usually smaller, and in an alloy it also counts how the atoms share the space.", "Our own script averages the atoms' charges, and gives any maximum of the density on a bond between two like atoms of a non-metal or metalloid to those atoms.", "The values leave out spin–orbit coupling.", "The remaining notes are on the crystal's structure and ground state.", "The gap in r²SCAN+rVV10 is typically 20 to 30% too narrow, by our tests."], "values": {"mean_charges_e": {"Na": 0.86, "Ac": 2.03, "Sb": 1.28, "S": -1.36}, "charges_of_unlike_sites_e": {"S1": -1.44, "S2": -1.33}, "mean_basin_volumes_Å3": {"Na": 9.8, "Ac": 24.4, "Sb": 21.4, "S": 34.9}}, "structure": {"cell": {"a": 8.502, "c": 19.809}, "sites": [["Na", "3a", 0, 0, 0], ["Na", "9e", 0.5, 0, 0], ["Ac", "9d", 0.5, 0, 0.5], ["Sb", "3b", 0, 0, 0.5], ["S", "6c", 0, 0, 0.2496], ["S", "18h", 0.1584, 0.8416, 0.5802]], "relaxed_in": "r²SCAN+rVV10", "starting_structure": "a calculated one from the Alexandria database"}, "ground_state": {"method": "r²SCAN+rVV10", "program": "our DFT code", "energy_above_hull_meV_per_atom": 40, "magnetic_order": "none"}, "run_times": {"this_property": ["Our DFT code, r²SCAN+rVV10 single point with Bader charges (16 atoms, 98 k-points): 82 s on 4 vCPUs (Intel Xeon)."]}}